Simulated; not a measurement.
{"formula": "Sr2Ag3InSn4", "space_group": "P-4m2", "property": "orbital make-up of the electronic states", "method": {"name": "r²SCAN, with Löwdin's projections of the states", "program": "our DFT code", "known_error": "In our tests on 61 crystals, our DFT code and VASP agreed within 0.05 eV on a centre and 1 point on a share nine times in ten, but another choice of orbitals often changes a share by 10 to 60% of itself, and typically moves a centre by 0.1 eV, or by 0.3 for an early metal's d and 0.7 for a metal's p."}, "notes": ["Our DFT code projects the states on free atoms' orbitals, made orthogonal by Löwdin's method, and our own script averages over energy, so counts and shares are approximate.", "A shell's centre is the mean energy of the middle 80% of its filled states, over all its element's atoms, and its marks are the means around their 10% and 90% points. Its count includes its share of the bonds, so a formally empty shell has one too.", "Energies are from the Fermi level, and states are counted down to −12 eV, or −17 for In 5s, In 5p, Sn 5s and Sn 5p. A shell may have gaps between its marks, so its centre is a mean and needn't be a level. Weight in a distant band can pull a mark far out, and the centre too.", "Densities of states are of both spins, and are converged to about 5%, except beside narrow peaks and in dips. Those at the Fermi level are averaged over about 0.1 eV, so beside a steep edge they take in its tail.", "The rest of the states lies in shells that aren't named, such as most elements' outer s, or in no orbital, as between the atoms. Most metals' empty p shells aren't projected on, so their neighbours' counts and shares take in part of that weight.", "The empty d shell of Sr is projected on for the shares, and not for the counts.", "The d shell of Sr is wide enough to take in part of the neighbours' states, so its weight at the Fermi level can be too high.", "These states are calculated without spin–orbit coupling, which would split In 5p and Sn 5p."], "values": {"filled_shells": {"Ag 4d": {"electrons_per_atom": 9.8, "centre_eV": -5.21, "lower_mark_eV": -5.8, "upper_mark_eV": -4.2}, "In 5s": {"electrons_per_atom": 1.1, "centre_eV": -6.31, "lower_mark_eV": -9.3, "upper_mark_eV": -2.8}, "In 5p": {"electrons_per_atom": 2.2, "centre_eV": -3.76, "lower_mark_eV": -8.3, "upper_mark_eV": -1.1}, "Sn 5s": {"electrons_per_atom": 1.5, "centre_eV": -7.39, "lower_mark_eV": -9.5, "upper_mark_eV": -2.6}, "Sn 5p": {"electrons_per_atom": 3.2, "centre_eV": -2.63, "lower_mark_eV": -6.2, "upper_mark_eV": -0.6}}, "states_at_the_fermi_level_per_eV_per_atom": 0.24, "mean_states_per_eV_per_atom_in_ranges_from_the_fermi_level": {"−1.5 to 0 eV": 0.42, "−0.3 to 0 eV": 0.3, "0 to 0.3 eV": 0.26, "0 to 1.5 eV": 0.29}, "shares_at_the_fermi_level_percent": {"Sn 5p": 58, "Sr 4d": 17, "Sn 5s": 7, "Ag 4d": 7, "In 5p": 3, "In 5s": 1, "the rest": 8}, "states_at_the_fermi_level_per_eV_per_atom_of_its_element": {"Sr 4d": 0.21, "Ag 4d": 0.053, "In 5s": 0.028, "In 5p": 0.061, "Sn 5s": 0.04, "Sn 5p": 0.34}}, "structure": {"cell": {"a": 4.6, "c": 12.361}, "sites": [["Sr", "2g", 0, 0.5, 0.2548], ["Ag", "1a", 0, 0, 0], ["Ag", "2g", 0, 0.5, 0.6386], ["In", "1b", 0.5, 0.5, 0], ["Sn", "1c", 0.5, 0.5, 0.5], ["Sn", "1d", 0, 0, 0.5], ["Sn", "2g", 0, 0.5, 0.8573]], "relaxed_in": "r²SCAN", "starting_structure": "a calculated one from the Alexandria database"}, "ground_state": {"method": "r²SCAN", "program": "our DFT code", "energy_above_hull_meV_per_atom": 0, "magnetic_order": "none"}, "notes_on_the_results": {"notes": ["Within 1.5 eV of the Fermi level the density of states, per eV and atom and averaged over about 0.1 eV, is highest (0.59) at the lower end of that range. Within 1.5 eV of the Fermi level it is lowest (0.076) at +0.90 eV."]}, "run_times": {"this_property": ["Our DFT code, r²SCAN single point with density of states, 2 runs (10 atoms, 192 k-points, 1,176-point k-mesh for the density of states): 40 to 41 s each on 16 vCPUs (AMD EPYC).", "Of these, the runs added for the analysis of the shells (methods run: r²SCAN) used 11 vCPU-minutes.", "Of these, the runs added for the analysis of the Fermi level (methods run: r²SCAN) used 11 vCPU-minutes.", "A calculation may also rest on runs that weren't added for it."]}}